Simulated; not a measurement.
{"formula": "K2CaThO4", "space_group": "P2/m", "property": "spin–orbit splittings at the band edges", "method": {"name": "r²SCAN with spin–orbit coupling", "program": "dft", "known_error": "In our tests on 11 semiconductors with no atom heavier than tellurium, r²SCAN's split-off energies were typically 5% under the measured ones (in Carrier and Wei, arXiv:cond-mat/0403409), while its gaps are usually too narrow, and its spin splittings have had only one test against measurement (Sakano et al., arXiv:1205.3005)."}, "notes": ["The bands, and so the gap, were made self-consistent with spin–orbit coupling, with no atom moved.", "The crystal has an inversion, which with time reversal keeps every level twofold, so no band's spins are split.", "Coordinates of k are in the reciprocal axes of the conventional cell.", "The remaining notes are on the crystal's structure and ground state.", "The gap in r²SCAN is typically 20 to 30% too narrow, by our tests.", "With spin–orbit coupling a gap in r²SCAN is usually too narrow, so it needn't be nearer the real one than the gap without."], "structure": {"cell": {"a": 6.128, "b": 3.638, "c": 6.533, "beta": 108.14}, "sites": [["K", "1a", 0, 0, 0], ["K", "1e", 0.5, 0.5, 0], ["Ca", "1f", 0, 0.5, 0.5], ["Th", "1g", 0.5, 0, 0.5], ["O", "2m", 0.2442, 0, 0.6888], ["O", "2n", 0.2798, 0.5, 0.3077]], "relaxed_in": "r²SCAN", "starting_structure": "a calculated one from the Alexandria database"}, "values": {"r²SCAN_gap_without_the_coupling_eV": 4.06, "r²SCAN_gap_with_the_coupling_eV": 3.93, "valence_top_at": "zone-boundary point k = (0.5, 0.5, −0.5)", "conduction_bottom_at": "Γ", "valence_spin_splitting_meV": 0, "valence_spin_splitting_coefficient_α_eV_Å": 0, "conduction_spin_splitting_meV": 0, "conduction_spin_splitting_coefficient_α_eV_Å": 0}, "ground_state": {"method": "r²SCAN", "program": "dft", "energy_above_hull_meV_per_atom": 22, "magnetic_order": "none"}, "notes_on_the_results": {"notes": ["Without the coupling, the valence edge at the zone-boundary point k = (0.5, 0.5, −0.5) has three levels within 741 meV. With it, the second pair of levels there lies 540 meV lower than the first, and the third 1.16 eV lower. The closest fit to one threefold level has a split-off energy of 731 meV. That doesn't count as a value, since levels so far apart may be unrelated, and fit by chance.", "Without the coupling, the conduction edge isn't a threefold level that lies clear of the other bands, so it gets no split-off energy."]}, "run_times": {"this_property": ["r²SCAN+SOC single point with band energies (8 atoms, 72 k-points, with a search for the band edges over many further k-points): 10 s on 16 vCPUs (AMD EPYC)."]}}